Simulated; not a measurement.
{"formula": "SnO2", "space_group": "P4_2/mnm", "property": "core-level binding energy in X-ray photoemission", "of": {"line": "O 1s"}, "method": {"name": "HSE06 without the valence electrons' spin–orbit coupling, with a core electron taken out of one atom in a supercell of 48 atoms, and the valence electrons relaxed (ΔSCF)", "program": "dft", "known_error": "In our tests without moments, this calculation in HSE06 missed 25 measured lines of B to Ti by 0.45 eV on average, mostly on the low side."}, "notes": ["The hole leaves the supercell charged. The DFT code adds 0.61 eV for its periodic images, with the electrons' permittivity of 4.0 to 4.3 that it gives in r²SCAN.", "Counted from the valence band's top, an energy tells as much of that top as of the atom's charge, and a spectrum that is counted from the Fermi level would lie higher.", "The energies are the calculation's own, with no measured line to set their scale. In the supercell, the DFT code's search for a lower state of the electrons was off. Satellites, vibrations and surfaces are left out.", "The remaining notes are on the crystal's structure and ground state.", "The gap of an oxide of Zn, Cd, In or tetravalent Sn in r²SCAN is often half the real one."], "values": {"binding_energy_from_the_valence_band_top_eV": 526.9, "counted_from": "the valence band's top"}, "structure": {"cell": {"a": 4.76, "c": 3.201}, "sites": [["Sn", "2a", 0, 0, 0], ["O", "4f", 0.3059, 0.3059, 0]], "relaxed_in": "r²SCAN", "starting_structure": "a calculated one from the Materials Project"}, "ground_state": {"method": "r²SCAN", "program": "dft", "energy_above_hull_meV_per_atom": 0, "magnetic_order": "none"}, "notes_on_the_results": {"notes": ["The same calculation in plain r²SCAN gives 528.45 eV. Part of that difference is the core's own, and alike in all of the element's crystals.", "The remaining notes are on the crystal's structure and ground state.", "The crystal's relaxation began in space group Pnnm with 6 atoms in the primitive cell, and ended within 0.03 Å of the higher symmetry of space group P4_2/mnm."]}, "run_times": {"this_property": ["HSE06 single point (6 atoms, 128 k-points): 11 s on 16 vCPUs (AMD EPYC).", "r²SCAN DFPT permittivity and Born charges with their ground state (6 atoms, 250 k-points, 360-point k-mesh for the field's response in a reduced basis): 38 s on 16 vCPUs (AMD EPYC).", "pydefect, image-charge correction: 2 s on 4 vCPUs (AMD EPYC).", "HSE06 ΔSCF core-level binding energy from a ground state and a spin-polarised core-hole run (48 atoms, 16 k-points): 18 min on 16 vCPUs (AMD EPYC).", "r²SCAN single point (6 atoms, 128 k-points): 2 s on 4 vCPUs (AMD EPYC).", "r²SCAN ΔSCF core-level binding energy from a ground state and a spin-polarised core-hole run (48 atoms, 16 k-points): 36 s on 16 vCPUs (AMD EPYC).", "Together these used 5.1 vCPU-hours."]}}